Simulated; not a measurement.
{"conductor": "Au (fcc)", "space_group": "Fm-3m (225)", "shape": "a free-standing (111) film", "atoms_in_the_bare_cut's_repeat": "Au3", "cover_on_the_upper_face": "N", "nominal_thickness_nm_at_r²SCAN's_lattice": 0.71, "series": ["The (111) films of Au (fcc), with N on the upper face", "Covers on the 0.71 nm (111) film of Au (fcc)"], "about": "The ballistic conductance counts the channels that are open along the current, with the atoms at rest. It's the most that this perfect periodic structure could pass, with ideal contacts, and isn't a resistivity: a real line conducts far less once it's longer than a mean free path, and roughness can scatter its surface's states most.", "method": "Plane-wave PAW DFT in VASP, in r²SCAN, PBEsol, RPBE and PBEsol+SOC, at 450 eV, with the datasets N and Au, about 13 Å of vacuum and no dipole correction. The structure is r²SCAN's, and in PBEsol and RPBE it's scaled evenly to that method's own bulk volume, without being relaxed again. PBEsol+SOC adds spin–orbit coupling to PBEsol's converged potential, without further self-consistency. The self-consistent run, which gives the work function, has a Gaussian smearing of 0.06 eV, and k-points that span 96 Å or more. In its fixed potential we took the bands and their slopes at 411 k-points in r²SCAN, on a mesh that is 2 times as fine near the Fermi level. Our own script then continued each level linearly across its cell of that mesh, found the chemical potential at 300 K, and averaged the number of open channels over the electrons' energies. The bulk's values are calculated likewise, along the same direction. The nominal thickness is that of a layer that holds the conductor's atoms at the bulk's mean volume for an atom. The adsorption energy is over the bare film and half of a molecule of N2, at 0 K and with no zero-point energy, so a negative one binds. 1 fΩ m² is 10⁻¹⁵ Ω m², and one quantum is 77.5 µS.", "structure_found_by": "It's a flat cut through the crystal. It keeps r²SCAN's bulk lattice along its plane, in the shortest repeat. PBEsol relaxed all its atoms, both as cut and from a shaken start with no symmetry. The shaken one ended no lower, to within 4 meV, so r²SCAN then relaxed the other. Longer repeats and other packings weren't searched, so it needn't be the lowest form, and a real film might reconstruct or break up. One N atom in each 2 of those repeats was then set on the upper face at 6 places in turn, and the whole film was shaken and relaxed in PBEsol. Those ended up to 0.29 eV apart, and r²SCAN relaxed the lowest, in any symmetry that it nearly had and that cost it no energy. It did the same for the next that was over 0.02 eV higher, and this is the lower of the two. Other coverages, other orders and starts beneath the face weren't tried. The cover has one atom in every 2 repeats of the bare film, or 6.8 per nm². It's perfectly ordered, so it changes the bands but scatters nothing. Its atoms lie 2.9 Å apart, in rows that are 5.1 Å apart and run at 60° to [10-1] and 30° to [1-21]. r²SCAN's relaxation has 0.1 eV of smearing, and k-points that span 40 Å or more. With those it also tried a start with parallel moments and one with mixed signs. No moment of 0.1 μB stayed that lowers the cell by 3 meV, so the final runs start with no spin.", "tests": "Our sums gave free electrons' exact conductance within 1% in one, two and three dimensions, but they can miscount at a node or a small gap, usually upwards, unless the mesh there is very fine. Several metals' bulk conductances are within about 1% of those that a second code, our DFT code, gave by another method, and CoSi's and CuAl2's within 3%. A finer mesh moved most tested bulks' by at most about 1%. In seven films, of Cu, Ru, Mo, NiAl, MoP, CoSi and NbAs, a cutoff of 600 eV, 5 Å more vacuum, denser k-points or a finer mesh for the bands moved r²SCAN's conductance by at most 1.1%, its excess energy by 0.4% and its work function by 0.03 eV (0.7%). ", "lab_check": "The conductance hasn't been checked against measurements. The work functions missed our check, on 24 clean faces of ten elements, in films of 1.5 nm or more, against Derry, Kern and Worth's recommended values (as arXiv:1902.07811 quotes them). On average r²SCAN's were 0.28 eV (5.9%) off, PBEsol's 0.20 eV (4.2%) and RPBE's 0.41 eV (8.7%), mostly too low, where our mark was 5%. Their changes between faces were 38 to 43% off, against a mark of 35%, though about 89% had the right sign.", "results": {"r²SCAN": {"ballistic_conductance_along": {"[10-1]": {"in_quanta_of_2e2_over_h_per_nm_of_width": 4.55, "per_area_of_the_cross_section_per_fOhm_m2": 0.494, "the_bulk's_per_fOhm_m2": 0.902, "over_the_bulk's": 0.547, "over_the_bare_film's": 0.511, "quanta_with_the_chemical_potential_shifted_by_eV": {"-0.2": 4.23, "-0.1": 4.63, "+0.1": 4.3, "+0.2": 3.54}, "conductivity_over_the_bulk's_if_all_states_had_one_lifetime": 0.303}, "[1-21]": {"in_quanta_of_2e2_over_h_per_nm_of_width": 5.32, "per_area_of_the_cross_section_per_fOhm_m2": 0.576, "the_bulk's_per_fOhm_m2": 0.865, "over_the_bulk's": 0.666, "over_the_bare_film's": 0.642, "quanta_with_the_chemical_potential_shifted_by_eV": {"-0.2": 5.28, "-0.1": 5.5, "+0.1": 5.1, "+0.2": 3.82}, "conductivity_over_the_bulk's_if_all_states_had_one_lifetime": 0.351}}, "density_of_states_at_the_chemical_potential_per_eV_and_atom_of_the_conductor": 0.435, "the_bulk's_density_of_states": 0.27, "mean_of_the_two_faces'_work_functions_eV": 5.64, "adsorption_energy_eV_per_atom": 2.73}, "PBEsol": {"lengths_scaled_by": 0.9891, "ballistic_conductance_along": {"[10-1]": {"in_quanta_of_2e2_over_h_per_nm_of_width": 4.94, "per_area_of_the_cross_section_per_fOhm_m2": 0.541, "the_bulk's_per_fOhm_m2": 0.918, "over_the_bulk's": 0.59, "over_the_bare_film's": 0.543, "quanta_with_the_chemical_potential_shifted_by_eV": {"-0.2": 4.65, "-0.1": 4.92, "+0.1": 4.55, "+0.2": 3.75}, "conductivity_over_the_bulk's_if_all_states_had_one_lifetime": 0.336}, "[1-21]": {"in_quanta_of_2e2_over_h_per_nm_of_width": 5.7, "per_area_of_the_cross_section_per_fOhm_m2": 0.625, "the_bulk's_per_fOhm_m2": 0.883, "over_the_bulk's": 0.707, "over_the_bare_film's": 0.68, "quanta_with_the_chemical_potential_shifted_by_eV": {"-0.2": 5.62, "-0.1": 5.78, "+0.1": 5.28, "+0.2": 4.04}, "conductivity_over_the_bulk's_if_all_states_had_one_lifetime": 0.4}}, "density_of_states_at_the_chemical_potential_per_eV_and_atom_of_the_conductor": 0.404, "the_bulk's_density_of_states": 0.284, "mean_of_the_two_faces'_work_functions_eV": 5.65, "adsorption_energy_eV_per_atom": 2.45}, "RPBE": {"lengths_scaled_by": 1.0173, "ballistic_conductance_along": {"[10-1]": {"in_quanta_of_2e2_over_h_per_nm_of_width": 4.43, "per_area_of_the_cross_section_per_fOhm_m2": 0.472, "the_bulk's_per_fOhm_m2": 0.873, "over_the_bulk's": 0.54, "over_the_bare_film's": 0.507, "quanta_with_the_chemical_potential_shifted_by_eV": {"-0.2": 3.96, "-0.1": 4.43, "+0.1": 4.01, "+0.2": 3.37}, "conductivity_over_the_bulk's_if_all_states_had_one_lifetime": 0.294}, "[1-21]": {"in_quanta_of_2e2_over_h_per_nm_of_width": 5.19, "per_area_of_the_cross_section_per_fOhm_m2": 0.553, "the_bulk's_per_fOhm_m2": 0.836, "over_the_bulk's": 0.661, "over_the_bare_film's": 0.637, "quanta_with_the_chemical_potential_shifted_by_eV": {"-0.2": 5.06, "-0.1": 5.32, "+0.1": 4.65, "+0.2": 3.6}, "conductivity_over_the_bulk's_if_all_states_had_one_lifetime": 0.341}}, "density_of_states_at_the_chemical_potential_per_eV_and_atom_of_the_conductor": 0.512, "the_bulk's_density_of_states": 0.295, "mean_of_the_two_faces'_work_functions_eV": 5.43, "adsorption_energy_eV_per_atom": 2.91}, "PBEsol+SOC": {"lengths_scaled_by": 0.9891, "ballistic_conductance_along": {"[10-1]": {"in_quanta_of_2e2_over_h_per_nm_of_width": 4.79, "per_area_of_the_cross_section_per_fOhm_m2": 0.525, "the_bulk's_per_fOhm_m2": 0.917, "over_the_bulk's": 0.573, "over_the_bare_film's": 0.524, "quanta_with_the_chemical_potential_shifted_by_eV": {"-0.2": 4.7, "-0.1": 4.96, "+0.1": 4.5, "+0.2": 4.05}, "conductivity_over_the_bulk's_if_all_states_had_one_lifetime": 0.338}, "[1-21]": {"in_quanta_of_2e2_over_h_per_nm_of_width": 5.34, "per_area_of_the_cross_section_per_fOhm_m2": 0.585, "the_bulk's_per_fOhm_m2": 0.884, "over_the_bulk's": 0.662, "over_the_bare_film's": 0.636, "quanta_with_the_chemical_potential_shifted_by_eV": {"-0.2": 5.63, "-0.1": 5.77, "+0.1": 5.06, "+0.2": 4.45}, "conductivity_over_the_bulk's_if_all_states_had_one_lifetime": 0.373}}, "density_of_states_at_the_chemical_potential_per_eV_and_atom_of_the_conductor": 0.405, "the_bulk's_density_of_states": 0.3}}, "agreement_on_the_conductance_per_area": {"[10-1]": {"range_across_methods_as_percent_of_their_mean": 14, "it_is": "below the bulk's in every method"}, "[1-21]": {"range_across_methods_as_percent_of_their_mean": 12, "it_is": "below the bulk's in every method"}}, "inside_the_film": {"about": "In r²SCAN. The shares of the conductance along [10-1] weigh each state by its projections on the atoms' spheres, which favour d orbitals.", "layers": 3, "spacings_of_the_top_layers_in_the_bulk_and_here_A": [[2.383, 2.417], [2.383, 2.379]], "the_cover": {"atoms_per_nm2": 6.8, "height_over_the_conductor's_highest_atom_A": 0.92, "bonds_within_1.25_times_its_shortest_A": {"Au": [2.02, 2.02, 2.03]}, "percent_of_the_conductance": 14.4}, "percent_of_the_conductance_by_layer_from_the_top": [["Au2", 29.3], ["Au2", 24.5], ["Au2", 31.8]]}, "structure_in_r²SCAN": {"repeat_A": [[4.3776, 2.5274, 0.0], [-1.4592, 2.5274, 0.0]], "currents'_directions": {"[10-1]": [1.0, 0.0, 0.0], "[1-21]": [0.0, -1.0, 0.0]}, "atoms_A": [["Au", 2.806, 1.646, 7.547], ["Au", 1.397, 0.832, 9.971], ["Au", -0.022, 0.013, 12.231], ["Au", 4.297, 4.191, 7.544], ["Au", 2.835, 3.347, 9.879], ["Au", 1.259, 2.437, 12.452], ["N", 2.902, 1.701, 13.371]]}, "notes_on_the_results": {"doubts": ["In r²SCAN the cover is unstable to its molecules at this coverage."]}, "run_times": ["r²SCAN relaxation of a bulk crystal, in VASP, 2 runs (1 atoms): 11 to 29 s each on 16 vCPUs (AMD EPYC, Intel Xeon).", "r²SCAN bands of a bulk crystal, in VASP (1 atoms): 140 s on 16 vCPUs (AMD EPYC).", "PBEsol relaxation of a bulk crystal, in VASP, 2 runs (1 atoms): 5 to 12 s each on 16 vCPUs (AMD EPYC).", "PBEsol bands of a bulk crystal, in VASP (1 atoms): 50 s on 16 vCPUs (AMD EPYC).", "RPBE relaxation of a bulk crystal, in VASP, 2 runs (1 atoms): 8 to 11 s each on 16 vCPUs (AMD EPYC).", "RPBE bands of a bulk crystal, in VASP (1 atoms): 76 s on 16 vCPUs (Intel Xeon).", "PBEsol bands with spin–orbit coupling of a bulk crystal, in VASP (1 atoms): 169 s on 16 vCPUs (Intel Xeon).", "PBEsol relaxation of a film, in VASP, 10 runs (3 to 7 atoms): 23 to 789 s each on 16 vCPUs (AMD EPYC, Intel Xeon).", "r²SCAN relaxation of a film, in VASP, 3 runs (3 to 7 atoms): 98 to 1,324 s each on 16 vCPUs (AMD EPYC, Intel Xeon).", "r²SCAN single point of a film, in VASP, 7 runs (3 to 7 atoms): 82 to 395 s each on 16 vCPUs (AMD EPYC, Intel Xeon).", "r²SCAN bands of a film, in VASP, 2 runs (3 to 7 atoms): 349 to 2,029 s each on 16 vCPUs (AMD EPYC, Intel Xeon).", "r²SCAN single point of a bulk crystal, in VASP (1 atoms): 215 s on 16 vCPUs (AMD EPYC).", "PBEsol bands of a film, in VASP, 2 runs (3 to 7 atoms): 210 to 673 s each on 16 vCPUs (AMD EPYC, Intel Xeon).", "PBEsol single point of a bulk crystal, in VASP (1 atoms): 62 s on 16 vCPUs (AMD EPYC).", "RPBE bands of a film, in VASP, 2 runs (3 to 7 atoms): 126 to 922 s each on 16 vCPUs (AMD EPYC, Intel Xeon).", "RPBE single point of a bulk crystal, in VASP (1 atoms): 89 s on 16 vCPUs (AMD EPYC).", "PBEsol bands with spin–orbit coupling of a film, in VASP, 2 runs (3 to 7 atoms): 511 to 2,710 s each on 16 vCPUs (Intel Xeon).", "r²SCAN relaxation of a molecule, in VASP, 2 runs (2 atoms): 21 to 35 s each on 16 vCPUs (AMD EPYC).", "r²SCAN single point of a molecule, in VASP (2 atoms): 20 s on 16 vCPUs (AMD EPYC).", "PBEsol single point of a film, in VASP (3 atoms): 80 s on 16 vCPUs (AMD EPYC).", "PBEsol relaxation of a molecule, in VASP, 2 runs (2 atoms): 8 to 25 s each on 16 vCPUs (AMD EPYC, Intel Xeon).", "PBEsol single point of a molecule, in VASP (2 atoms): 11 s on 16 vCPUs (AMD EPYC).", "RPBE single point of a film, in VASP (3 atoms): 141 s on 16 vCPUs (Intel Xeon).", "RPBE relaxation of a molecule, in VASP, 2 runs (2 atoms): 7 to 18 s each on 16 vCPUs (AMD EPYC, Intel Xeon).", "RPBE single point of a molecule, in VASP (2 atoms): 19 s on 16 vCPUs (AMD EPYC)."]}